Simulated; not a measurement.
{"formula": "La3Pt2Au3", "space_group": "Cmcm", "property": "plasma frequency and Fermi velocity", "method": {"name": "r²SCAN", "program": "The DFT code and BoltzTraP2 26.3.1", "known_error": "In our tests on 28 metals, its plasma frequencies missed the measured ones by 13% in the median and were mostly too high, most of all in the magnets Fe and FeSn, at 1.7 and 2.6 times the measured."}, "notes": ["BoltzTraP2 interpolated the bands from 1748 irreducible k-points. The sums over the Fermi surface are at 300 K, without spin–orbit coupling. The plasma frequency is Drude's, unscreened. All electrons are taken to have one mean free path λ, which isn't calculated. Correlations that make electrons heavier are left out."], "structure": {"cell": {"a": 4.164, "b": 10.723, "c": 17.329}, "sites": [["La", "4c", 0, 0.1618, 0.25], ["La", "8f", 0, 0.4227, 0.102], ["Pt", "8f", 0, 0.2825, 0.623], ["Au", "4c", 0, 0.8841, 0.25], ["Au", "8f", 0, 0.1263, 0.0326]], "relaxed_in": "r²SCAN", "starting_structure": "a calculated one from the Alexandria database"}, "values": {"plasma_frequency_eV": 2.82, "rms_fermi_velocity_1e5_m_per_s": 3.92, "resistivity_times_mean_free_path_1e-16_ohm_m2": 25.9, "lowest_plasma_frequency_eV": 1.81, "highest_plasma_frequency_eV": 3.53, "resistivity_times_mean_free_path_along_best_axis_1e-16_ohm_m2": 17.7, "resistivity_times_mean_free_path_along_worst_axis_1e-16_ohm_m2": 54.8}, "ground_state": {"method": "r²SCAN", "program": "dft", "energy_above_hull_meV_per_atom": 15, "magnetic_order": "none"}, "notes_on_the_results": {"notes": ["The plasma frequency is 3.53 eV along a, 2.84 along c and 1.81 along b, with a root mean square of 2.82. On their own k-mesh, these sums have 0.48 states per eV and atom at the Fermi level.", "The resistivity times λ is 17.7 × 10⁻¹⁶ Ω m² along a, 24.2 along c and 54.8 along b, with a harmonic mean of 25.9."]}, "run_times": {"this_property": ["r²SCAN single point with band energies, 12 runs (16 atoms, 120 k-points): from 21 s (bands at 54 k-points) to 1.8 min (bands at 114 k-points) on 16 vCPUs, summing to 14 min.", "BoltzTraP2, band interpolation and Boltzmann transport, 5 runs (16 atoms): from 2 s (9 bands, 114 irreducible k-points) to 16 s (10 bands, 1,748 irreducible k-points) on 4 vCPUs (Intel Xeon), summing to 31 s.", "Together these used 3.8 vCPU-hours."]}}